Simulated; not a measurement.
{"formula": "Ag2PSe3", "space_group": "P2_12_12_1", "property": "orbital make-up of the electronic states", "method": {"name": "r²SCAN, with Löwdin's projections of the states", "program": "our DFT code", "known_error": "In our tests on 61 crystals, our DFT code and VASP agreed within 0.05 eV on a centre and 1 point on a share nine times in ten, but another choice of orbitals often changes a share by 10 to 60% of itself, and typically moves a centre by 0.1 eV, or by 0.3 for an early metal's d and 0.7 for a metal's p."}, "notes": ["Our DFT code projects the states on free atoms' orbitals, made orthogonal by Löwdin's method, and our own script averages over energy, so counts and shares are approximate.", "A shell's centre is the mean energy of the middle 80% of its filled states, over all its element's atoms, and its marks are the means around their 10% and 90% points. Its count includes its share of the bonds, so a formally empty shell has one too.", "Energies are from the valence-band top, and states are counted down to −12 eV, or −17 for P 3p and Se 4p. A shell may have gaps between its marks, so its centre is a mean and needn't be a level. Weight in a distant band can pull a mark far out, and the centre too.", "The shares of the highest filled and the lowest empty state are means over any states that are degenerate with them. Those within 0.3 eV can differ, since a flatter band nearby can outweigh that state.", "These states are calculated without spin–orbit coupling, which would split Se 4p.", "The remaining notes are on the crystal's structure and ground state.", "r²SCAN puts Cu's and Ag's filled d levels too high, so such a compound's gap is typically 0.6 to 1.1 eV too narrow, and can close."], "caution": "Some of these results are doubtful; see the notes after them.", "values": {"filled_shells": {"Ag 4d": {"electrons_per_atom": 9.9, "centre_eV": -3.53, "lower_mark_eV": -4.5, "upper_mark_eV": -2.1}, "P 3p": {"electrons_per_atom": 3.0, "centre_eV": null, "lower_mark_eV": null, "upper_mark_eV": -2.6}, "Se 4p": {"electrons_per_atom": 4.5, "centre_eV": -3.04, "lower_mark_eV": -6.2, "upper_mark_eV": -0.7}}, "shares_within_0.3_eV_of_the_valence_band_top_percent": {"Se 4p": 73, "Ag 4d": 21, "P 3p": 1, "the rest": 5}, "shares_within_0.3_eV_of_the_conduction_band_bottom_percent": {"Se 4p": 45, "P 3p": 7, "Ag 4d": 3, "the rest": 45}, "shares_of_the_highest_filled_state_percent": {"Se 4p": 74, "Ag 4d": 21, "P 3p": 1, "the rest": 5}, "shares_of_the_lowest_empty_state_percent": {"Se 4p": 12, "P 3p": 8, "Ag 4d": 4, "the rest": 77}}, "structure": {"cell": {"a": 6.583, "b": 11.653, "c": 14.475}, "sites": [["Ag", "4a", 0.0325, 0.1966, 0.1094], ["Ag", "4a", 0.081, 0.3834, 0.6256], ["Ag", "4a", 0.0884, 0.6391, 0.6122], ["Ag", "4a", 0.2279, 0.2883, 0.3715], ["P", "4a", 0.07, 0.0049, 0.4558], ["P", "4a", 0.1112, 0.9707, 0.2991], ["Se", "4a", 0.0831, 0.6753, 0.0367], ["Se", "4a", 0.1103, 0.363, 0.9859], ["Se", "4a", 0.1288, 0.9868, 0.0187], ["Se", "4a", 0.1937, 0.4725, 0.2616], ["Se", "4a", 0.2051, 0.8831, 0.745], ["Se", "4a", 0.2364, 0.1962, 0.7867]], "relaxed_in": "r²SCAN", "starting_structure": "a measured one from the Crystallography Open Database"}, "ground_state": {"method": "r²SCAN", "program": "our DFT code", "energy_above_hull_meV_per_atom": 0, "magnetic_order": "none"}, "notes_on_the_results": {"notes": ["Part of P 3p lies far down, among the s bands, which pull its lower mark down to −13.6 eV, and can pull its centre too, which comes out at −6.67 eV, so neither is given as a value.", "The rest of the states lies in shells that aren't named, such as most elements' outer s, or in no orbital, as between the atoms. At the conduction-band bottom it is so large that the named shells are a poor description. Most metals' empty p shells aren't projected on, so their neighbours' counts and shares take in part of that weight."]}, "run_times": {"this_property": ["Our DFT code, r²SCAN single point with density of states (48 atoms, 36 k-points, 180-point k-mesh for the density of states): 11 min on 16 vCPUs (AMD EPYC)."]}}